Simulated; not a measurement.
{"formula": "Mn3Fe5", "space_group": "Pmm2", "property": "electric field gradients and quadrupole couplings", "method": {"name": "r²SCAN", "program": "dft", "known_error": "In our tests on 74 crystals, none a known magnet or with a U, 83 quadrupole couplings lay typically 10% from the measured ones, but small ones can be far off, and in four salts with nearly degenerate d orbitals Fe's Mössbauer splittings were mostly 1.6 to 3 times too large."}, "notes": ["The gradients are for atoms at rest. Vzz is the tensor's principal value of largest size. A coupling is the size of eQVzz/h, for the isotope's tabulated quadrupole moment Q (Stone, IAEA, INDC(NDS)-0833, 2021). A site's number counts its element's sites in the structure's order.", "The gradients are those of the magnetic state, whose order, uneven filling of the orbitals or slight distortion can give a site a gradient or an asymmetry that the structure's symmetry forbids. Where it makes a site's atoms differ, the largest is given. An NQR line leaves out the hyperfine field of that order, which would split it.", "The remaining notes are on the crystal's structure and ground state.", "r²SCAN puts the magnetic metals Cr, Fe and Co too low in energy beside many of their compounds, so one that has been made can seem unstable, most of all where that element is among its competing phases.", "r²SCAN can give a metal moments that are too large, or that the real one lacks, and can choose the wrong order.", "r²SCAN's large moments on Mn made several metals' volumes over 5% too large in our tests."], "caution": "Some of these results are doubtful; see the notes after them.", "values": {"sites": {"Mn1": {"Vzz_1e21_V_per_m2": -2.18, "asymmetry": 0.13, "Vzz_axis": "along c (towards a neighbouring Fe)", "isotope": "55Mn", "quadrupole_coupling_size_MHz": 17.4, "highest_NQR_line_MHz": 5.19}, "Mn2": {"Vzz_1e21_V_per_m2": -1.01, "asymmetry": 0.12, "Vzz_axis": "towards a neighbouring Fe", "isotope": "55Mn", "quadrupole_coupling_size_MHz": 8.05, "highest_NQR_line_MHz": 2.41}, "Fe1": {"Vzz_1e21_V_per_m2": 2.44, "asymmetry": 0.49}, "Fe2": {"Vzz_1e21_V_per_m2": 1.69, "asymmetry": 0.16}, "Fe3": {"Vzz_1e21_V_per_m2": -1.39, "asymmetry": 0.47}, "Fe4": {"Vzz_1e21_V_per_m2": 2.33, "asymmetry": 0.03}}}, "structure": {"cell": {"a": 2.933, "b": 5.928, "c": 5.729}, "sites": [["Mn", "1a", 0, 0, 0], ["Mn", "2h", 0.5, 0.2523, 0.2463], ["Fe", "1a", 0, 0, 0.5155], ["Fe", "1b", 0, 0.5, 0.5081], ["Fe", "1b", 0, 0.5, 0.9871], ["Fe", "2h", 0.5, 0.2571, 0.7388]], "relaxed_in": "r²SCAN", "starting_structure": "a calculated one from the Alexandria database"}, "ground_state": {"method": "r²SCAN", "program": "dft", "energy_above_hull_meV_per_atom": 57, "magnetic_order": "antiferromagnetic"}, "notes_on_the_results": {"notes": ["By Löwdin's projections, Mn1's d orbitals hold 5.71 electrons, and dxy + dx²−y² − (dxz + dyz)/2 − dz² is +0.01, with z along the axis of Vzz; Mn2's d orbitals hold 5.73 electrons, and dxy + dx²−y² − (dxz + dyz)/2 − dz² is +0.01, with z along the axis of Vzz. These counts move charge from anions to cations, so they compare only between sites with like neighbours, and to about 0.03 electron. A positive imbalance makes Vzz more positive, but uneven p orbitals, which aren't counted, often outweigh it.", "At Fe1, Fe2, Fe3 and Fe4, a coarser mesh of k-points may change the gradient by up to a quarter, or by 0.04 × 10²¹ V/m² where it is small."]}, "run_times": {"this_property": ["r²SCAN single point with electric field gradients, 2 runs (16 atoms, spin-polarised): 98 s (432 k-points) and 3.2 min (990 k-points) on 16 vCPUs (AMD EPYC).", "r²SCAN single point (16 atoms, 432 k-points, spin-polarised): 2.5 min on 16 vCPUs (AMD EPYC).", "Together these used 1.9 vCPU-hours."]}}